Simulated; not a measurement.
{"formula": "Tb2SnS5", "space_group": "Pbam", "property": "lattice thermal conductivity", "of": {"temperature_K": 600}, "method": {"name": "the phonons' Boltzmann equation with three-phonon, four-phonon and isotope scattering, and wave-like tunnelling between branches, on forces from r²SCAN", "program": "Our DFT code, phono3py 4.13 and FourPhonon 1.3, with our own scripts for the force constants", "known_error": "In our test of r²SCAN near 300 K on 7 crystals with such strongly damped phonons, it was typically a factor of 1.4 from the measured value, and mostly too low."}, "notes": ["The conductivity is a mean over directions, for the perfect lattice as it is at 0 K, whether or not that survives to this temperature.", "The force constants were fitted to the forces in 86 randomly displaced supercells, with Born charges found by perturbation theory in our DFT code with r²SCAN.", "The strongest bonds set the cubic forces' share, which says little of a loosely held atom.", "The carriers' medians are weighted by the heat that each mode carries, and that of the free path needn't be the product of the other two. These medians follow whichever modes still carry the heat, so more scattering can raise them.", "Branches are counted from the lowest at each wavevector.", "The phonons' mesh has 455 wavevectors, and a listed mode's share of the heat is that of all its equivalent wavevectors together. The modes nearest Γ also stand for the longer waves that the mesh misses, so their shares, and those of the lowest frequencies, depend on the mesh.", "Tunnelling between branches is in the conductivity, and is left out of the shares of the heat and of the medians.", "The 4f levels of Tb, which scatter phonons and hold heat in a real crystal, are left out.", "Wavevectors q are in the reciprocal axes of the conventional cell.", "Our tests of these vibrations against measurement had no crystal with a partly filled 4f shell in the core.", "The values leave out spin–orbit coupling.", "The remaining notes are on the crystal's structure and ground state.", "Tb is calculated as trivalent, with its 4f electrons held in the core, so their moment and levels are left out. Its PAW file is pslibrary's, regenerated with an added f projector that was set by agreement with VASP.", "The ground state's values with spin–orbit coupling are our DFT code's without it, plus the changes that VASP finds in r²SCAN, since our DFT code can't add it with our PAW files that hold 4f electrons in the core."], "caution": "Some of these results are doubtful; see the notes after them.", "structure": {"cell": {"a": 7.758, "b": 11.346, "c": 3.809}, "sites": [["Tb", "4g", 0.0277, 0.3268, 0], ["Sn", "2b", 0, 0, 0.5], ["S", "2d", 0, 0.5, 0.5], ["S", "4g", 0.1686, 0.0964, 0], ["S", "4h", 0.1765, 0.806, 0.5]], "relaxed_in": "r²SCAN", "starting_structure": "a measured one from the Crystallography Open Database"}, "values": {"conductivity_W_per_m_K": 1.9, "conductivity_by_axis_W_per_m_K": {"a": 1.4, "b": 1.8, "c": 2.4}, "isotopically_pure_conductivity_W_per_m_K": 1.9, "conductivity_in_100_nm_grains_W_per_m_K": 1.5, "conductivity_by_axis_within_one_100_nm_grain_W_per_m_K": {"a": 1.1, "b": 1.4, "c": 2.0}, "frequency_below_which_heat_is_carried_in_100_nm_grains_cm-1": {"50%": 66, "90%": 166}, "percent_of_heat_by_the_lowest_three_branches_in_100_nm_grains": 47, "lattice_thermal_diffusivity_mm2_per_s": 0.96, "isochoric_heat_capacity_MJ_per_m3_K": 1.93, "heat_carriers": {"median_free_path_nm": 13, "median_speed_km_per_s": 2.4, "median_lifetime_ps": 5.4, "percent_of_heat_capacity_that_carries_half_the_heat": 0.92}, "frequency_below_which_heat_is_carried_cm-1": {"50%": 50, "90%": 147}, "percent_of_heat_by_frequency_cm-1": {"0 to 25": 12, "25 to 50": 38, "50 to 75": 16, "75 to 100": 11, "100 to 125": 9, "125 to 150": 5, "150 to 175": 2, "175 to 200": 1, "200 to 225": 1, "225 to 250": 1, "over 250": 4}, "percent_of_heat_by_branch": {"1": 18, "2": 19, "3": 19, "4": 3, "5": 5, "6": 2, "7 to 48": 33}, "modes_that_carry_the_most_heat": [{"branch": 3, "at": "q = (0, 0, 1/13)", "equivalent_wavevectors": 2, "frequency_cm-1": 36, "speed_km_per_s": 5.2, "lifetime_ps": 24, "percent_of_heat": 4.6}, {"branch": 3, "at": "q = (0, 1/5, 0)", "equivalent_wavevectors": 2, "frequency_cm-1": 30, "speed_km_per_s": 4.8, "lifetime_ps": 32, "percent_of_heat": 4.2}, {"branch": 2, "at": "q = (1/7, 1/5, 1/13)", "equivalent_wavevectors": 8, "frequency_cm-1": 30, "speed_km_per_s": 2.6, "lifetime_ps": 18, "percent_of_heat": 2.5}, {"branch": 2, "at": "q = (0, 1/5, 1/13)", "equivalent_wavevectors": 4, "frequency_cm-1": 25, "speed_km_per_s": 2.7, "lifetime_ps": 29, "percent_of_heat": 2.3}, {"branch": 3, "at": "q = (1/7, 1/5, 0)", "equivalent_wavevectors": 4, "frequency_cm-1": 40, "speed_km_per_s": 4.0, "lifetime_ps": 12, "percent_of_heat": 2.0}, {"branch": 1, "at": "q = (1/7, 0, 0)", "equivalent_wavevectors": 2, "frequency_cm-1": 16, "speed_km_per_s": 2.6, "lifetime_ps": 46, "percent_of_heat": 1.9}, {"branch": 3, "at": "q = (0, 1/5, 1/13)", "equivalent_wavevectors": 4, "frequency_cm-1": 47, "speed_km_per_s": 4.5, "lifetime_ps": 7.8, "percent_of_heat": 1.8}, {"branch": 3, "at": "q = (1/7, 0, 0)", "equivalent_wavevectors": 2, "frequency_cm-1": 28, "speed_km_per_s": 4.5, "lifetime_ps": 14, "percent_of_heat": 1.7}], "heat_capacity_weighted_anharmonic_linewidth_percent_of_frequency": 4.0, "cubic_forces_at_classical_thermal_displacements_percent_of_harmonic": 24, "four_phonon_percent_of_heat_carrying_phonons_scattering": 9, "tunnelling_percent_of_conductivity": 14}, "ground_state": {"method": "r²SCAN", "program": "our DFT code", "energy_above_hull_meV_per_atom": 8, "magnetic_order_without_4f_moments": "none"}, "notes_on_the_results": {"notes": ["The conductivity would be 9% higher without four-phonon scattering, and unchanged in the relaxation-time approximation.", "Our own correction for the longest sound waves, which phono3py's mesh samples poorly, gives 12% of the conductivity.", "The grains' walls are taken to scatter every phonon. The conductivity in grains includes 0.27 W/(m K) of tunnelling, which was calculated again with the walls' scattering added to the modes' widths. The values by axis within one grain include tunnelling.", "Tunnelling isn't calculated again for the mean values without four-phonon scattering and with one isotope of each element, but is held at 0.27 W/(m K).", "By the fitted force constants, the lowest optical mode at Γ is 59 cm⁻¹, moving the atoms mostly along a, with 91% of its kinetic energy on Tb; and the lowest mode of the waves that double the cell, at q = (0, 1/2, 0), is 38 cm⁻¹, moving the atoms mostly along a, with 64% of its kinetic energy on Tb, 20% on S and 16% on Sn. Under 40 cm⁻¹ the fit can be off by tens of cm⁻¹, and can hide a weak instability. A mode can be low because its atoms are heavy, so these shares needn't show which atom is held most loosely.", "At 600 K its phonons are strongly damped. Heat then also shifts their frequencies, which is left out, and can change the value by a third or more.", "A separate calculation of its harmonic spectrum, by frozen waves, found no imaginary mode at its own wavevectors.", "The remaining notes are on the crystal's structure and ground state.", "In r²SCAN, a gap as narrow as this crystal's is often half the real one, or less."]}, "run_times": {"this_property": ["Drawing of randomly displaced supercells: 2 s on 4 vCPUs (AMD EPYC).", "Our DFT code, r²SCAN single point, 90 runs: from 10 s (48 atoms, 2×2×2 k-mesh) to 32 s (80 atoms, 2×2×2 k-mesh) on 16 vCPUs (AMD EPYC), summing to 26 min.", "Our DFT code, r²SCAN DFPT permittivity and Born charges with their ground state (16 atoms, 120 k-points, 672-point k-mesh for the field's response in a reduced basis): 5.5 min on 16 vCPUs (AMD EPYC).", "phono3py and FourPhonon, phonon Boltzmann transport with three-phonon scattering and randomly sampled four-phonon processes, after a fit of force constants to given forces (16 atoms, 455 three-phonon q-points): 2.9 min on 16 vCPUs (AMD EPYC).", "Together these used 9.2 vCPU-hours."]}}